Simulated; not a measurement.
{"formula": "Na3Ni3AsO8", "space_group": "P-1", "property": "refractive index and optical absorption", "method": {"name": "r²SCAN+U by independent particles, moved to HSE06's gap, without excitons, local fields, phonons or spin–orbit coupling", "program": "dft", "known_error": "We have no test on magnets, and in our tests on 54 other crystals with direct gaps over 1.2 eV, it missed the refractive index measured below the gap by 3% on average."}, "notes": ["HSE06 can hold up moments and open a false gap in a compound that is really a metal, as many with one d electron or a mixed valence are.", "The onsets share the error of HSE06's gap. In our tests on 44 magnetic insulators of 3d metals, HSE06 missed the measured gap, mostly an edge of absorption, by 0.7 eV on average, and was usually too wide.", "Coordinates of k are in the reciprocal axes of the conventional cell.", "The remaining notes are on the crystal's structure and ground state.", "In our tests on oxides of divalent Mn or Ni, the gap in r²SCAN with a U was mostly too narrow, by up to 1.8 eV.", "r²SCAN+U can choose the wrong magnetic order, or give one to a crystal that really has none."], "caution": "Some of these results are doubtful; see the notes after them.", "structure": {"cell": {"a": 5.832, "b": 5.864, "c": 6.342, "alpha": 91.05, "beta": 116.71, "gamma": 119.54}, "sites": [["Na", "1a", 0, 0, 0], ["Na", "1c", 0, 0.5, 0], ["Na", "1d", 0.5, 0, 0], ["Ni", "1b", 0, 0, 0.5], ["Ni", "1g", 0, 0.5, 0.5], ["Ni", "1h", 0.5, 0.5, 0.5], ["As", "1f", 0.5, 0, 0.5], ["O", "2i", 0.0289, 0.2606, 0.3203], ["O", "2i", 0.0675, 0.8031, 0.3083], ["O", "2i", 0.4489, 0.7482, 0.6811], ["O", "2i", 0.4903, 0.2196, 0.6972]], "relaxed_in": "r²SCAN+U (U = 2.4 eV on Ni)", "starting_structure": "a calculated one from the Alexandria database"}, "values": {"refractive_index_at_long_wavelengths": 2.19, "electronic_permittivity": 4.86, "refractive_index_at_589_nm": 2.68, "refractive_index_at_589_nm_by_polarisation": {"nearly perpendicular to the ab plane": 1.99, "at 18° from b": 2.62, "at 13° from a": 3.42}, "birefringence_at_long_wavelengths": 0.498, "birefringence_at_589_nm": 1.425, "abbe_number": null, "onset_of_direct_absorption_at_1_per_μm_eV": 1.76, "onset_above_band_gap_eV": 0.14, "onset_of_direct_absorption_at_10_per_μm_eV": 2.15, "direct_absorption_at_589_nm_per_μm": 6.7, "efficiency_of_an_ideal_solar_cell_0.5_μm_thick_by_direct_absorption_percent": 24.9}, "ground_state": {"method": "r²SCAN+U", "program": "dft", "energy_above_hull_meV_per_atom": 54, "magnetic_order": "ferromagnetic", "kind_of_order_is_decided_in_this_method": false}, "notes_on_the_results": {"notes": ["Every transition is moved up by 1.35 eV, which makes the least direct gap 1.76 eV, as in HSE06. The band gap in HSE06 is 1.62 eV, and without phonons nothing is absorbed between the two.", "The transition across r²SCAN+U's least direct gap, at a point near k = (0.12, −0.47, 0.51), is weak: its Kane energy 2|p|²/m is 0.03 eV, as a mean over polarisations. No transition at that point up to 3.0 eV higher has a mean Kane energy of 1 eV.", "Some polarisation reaches 1 per μm at 1.76 eV, and at 1.91 eV all of them do, a spread of 0.16 eV. The first polarisation lies at 35° from b and the last nearly perpendicular to the ab plane, 83° apart.", "Up to 9 eV, the mean ε₂, smoothed by 0.1 eV, has 5 peaks, of which the lowest in energy and the most prominent are 3.6 at 2.3 eV, 3.3 at 3.5 eV, 2.8 at 5.2 eV and 3.1 at 6.8 eV.", "Light of 589 nm lies above the direct gap, so the index there is the real part of a complex one, which we haven't tested and which can change fast with the wavelength. The mean index doesn't rise from 656 nm to 486, where it is 2.59 and 2.22, so it has no Abbe number.", "The mean indices, the absorption, its onsets and the efficiency are from n and k averaged over the three principal polarisations, whose permittivities are the eigenvalues of the complex tensor. The electronic permittivity is the mean of those eigenvalues in the static limit, and so needn't be the mean index squared. At 589 nm the three polarisations have indices of 1.99, 2.64 and 3.40, and coefficients 4πk/λ of 0.67, 7.7 and 12 per μm. The principal polarisations aren't all linear here, so their indices differ from those of linear ones, which give the birefringence. The onsets that are given for single polarisations are for linear ones, which needn't be these. Where the polarisations differ much, a real film or powder can be far from their mean, depending on its grains' size and orientation.", "Sunlight (AM1.5G) offers 24.8 mA/cm² above the band gap of 1.62 eV, of which a film 500 nm thick on a mirror, with no reflection at its front, absorbs 20.6 by direct transitions. With only the radiative loss of a perfect absorber with that gap, a film's efficiency would be 24.9%. That is as uncertain as the absorption near the edge.", "The shift exceeds the gap that it corrects, so the strength of the absorption near the edge is uncertain. Where that absorption is strong, the index is uncertain too, even at long wavelengths. In a magnet one shift for all transitions is crude, and those within an ion's own shell, which colour many such crystals, are missing.", "The remaining notes are on the crystal's structure and ground state.", "The crystal's relaxation began in space group C2/m with 15 atoms in the primitive cell, and didn't keep that symmetry.", "The magnetic order is undecided, since an order that lay near or below parallel spins in rougher runs has no final run on this structure."]}, "run_times": {"this_property": ["HSE06 single point with band energies (15 atoms, 60 k-points, bands at 10 k-points, spin-polarised): 97 s on 16 vCPUs (Intel Xeon).", "r²SCAN+U single point with independent-particle optics (15 atoms, 294 k-points, 128 bands, k·p interpolation between the k-points, spin-polarised): 3.5 min on 16 vCPUs (Intel Xeon).", "r²SCAN+U single point with independent-particle optics (15 atoms, 294 k-points, 1 k-point for the optics, 33 empty bands, spin-polarised): 3.5 min on 16 vCPUs (Intel Xeon).", "Together these used 2.3 vCPU-hours."]}}